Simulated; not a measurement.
{"formula": "ErAl2Ge2", "space_group": "P-3m1", "property": "Bader charges", "method": {"name": "r²SCAN, with Bader's analysis of the density", "program": "our DFT code", "known_error": "In our tests on ten compounds of lanthanides with 4f in the core, our DFT code's charge on the lanthanide was 0.03 to 0.08 e higher than VASP's, and no other element's differed by more."}, "notes": ["A Bader charge is not an oxidation state: in a salt it's usually smaller, and in an alloy it also counts how the atoms share the space.", "Our own script averages the atoms' charges, and gives any maximum of the density on a bond between two like atoms of a non-metal or metalloid to those atoms.", "Electrons between the atoms, as in an electride, count as an atom's unless the density has a maximum there.", "The remaining notes are on the crystal's structure and ground state.", "Er is calculated as trivalent, with its 4f electrons held in the core, so their moment and levels are left out. Its PAW file is pslibrary's, regenerated with an added f projector that was set by agreement with VASP."], "structure": {"cell": {"a": 4.23, "c": 6.557}, "sites": [["Er", "1a", 0, 0, 0], ["Al", "2d", "1/3", "2/3", 0.3549], ["Ge", "2d", "1/3", "2/3", 0.7437]], "relaxed_in": "r²SCAN", "starting_structure": "a calculated one from the Materials Project"}, "values": {"mean_charges_e": {"Er": 1.57, "Al": 1.73, "Ge": -2.51}, "mean_basin_volumes_Å3": {"Er": 16.9, "Al": 9.1, "Ge": 33.3}}, "ground_state": {"method": "r²SCAN", "program": "our DFT code", "energy_above_hull_meV_per_atom": 0, "magnetic_order_without_4f_moments": "none"}, "run_times": {"this_property": ["Our DFT code, r²SCAN single point with Bader charges (5 atoms, 972 k-points): 14 s on 4 vCPUs (AMD EPYC)."]}}